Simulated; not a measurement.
{"formula": "Na2YWO4(PO4)", "space_group": "Ibca", "property": "spin–orbit splittings at the band edges", "method": {"name": "r²SCAN with spin–orbit coupling", "program": "dft", "known_error": "In our tests on 11 semiconductors with no atom heavier than tellurium, r²SCAN's split-off energies were typically 5% under the measured ones (in Carrier and Wei, arXiv:cond-mat/0403409), while its gaps are usually too narrow, and its spin splittings have had only one test against measurement (Sakano et al., arXiv:1205.3005)."}, "notes": ["The bands, and so the gap, were made self-consistent with spin–orbit coupling, with no atom moved.", "The crystal has an inversion, which with time reversal keeps every level twofold, so no band's spins are split.", "Coordinates of k are in the reciprocal axes of the conventional cell.", "The remaining notes are on the crystal's structure and ground state.", "In a wide-gap oxide of Ti, V, Nb, Ta, Mo or W, the gap in r²SCAN is typically 0 to 15% below the measured edge of absorption, by our tests."], "structure": {"cell": {"a": 6.891, "b": 12.118, "c": 17.95}, "sites": [["Na", "16f", 0.0068, 0.0506, 0.1545], ["Y", "8d", 0.25, 0.3215, 0], ["W", "8e", 0, 0.25, 0.3213], ["P", "8d", 0.25, 0.0686, 0], ["O", "16f", 0.0399, 0.1298, 0.7675], ["O", "16f", 0.075, 0.1476, 0.0071], ["O", "16f", 0.2095, 0.2266, 0.3782], ["O", "16f", 0.2392, 0.0069, 0.5685]], "relaxed_in": "r²SCAN", "starting_structure": "a calculated one from the Materials Project"}, "values": {"r²SCAN_gap_without_the_coupling_eV": 5.37, "r²SCAN_gap_with_the_coupling_eV": 5.35, "valence_top_at": "zone-boundary point k = (0, 0, 1)", "conduction_bottom_at": "Γ", "valence_spin_splitting_meV": 0, "valence_spin_splitting_coefficient_α_eV_Å": 0, "conduction_spin_splitting_meV": 0, "conduction_spin_splitting_coefficient_α_eV_Å": 0}, "ground_state": {"method": "r²SCAN", "program": "dft", "energy_above_hull_meV_per_atom": 24, "magnetic_order": "none"}, "notes_on_the_results": {"notes": ["Without the coupling, neither edge is a threefold level that lies clear of the other bands, so no split-off energy is given."]}, "run_times": {"this_property": ["r²SCAN+SOC single point with band energies (52 atoms, 16 k-points, with a search for the band edges over many further k-points): 55 s on 16 vCPUs (AMD EPYC)."]}}